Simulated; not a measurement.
{"formula": "HfZrO4", "space_group": "I4_1md", "property": "infrared spectrum", "method": {"name": "r²SCAN, from the harmonic vibrations at Γ and the Born charges", "program": "dft", "known_error": "In our tests of r²SCAN on 200 measured infrared and Raman lines of 41 crystals, half of the frequencies were within 1.6% and nine in ten within 7%, soft ones worst, but no intensity was compared with a measurement."}, "notes": ["By symmetry, the optical modes are 11B1 + 5B2, seen in Raman spectra alone; 10A1 + 19E, seen in both Raman and infrared spectra; and 5A2, seen in neither.", "Only a few kinds of bond are examined in naming a mode's motion, so it may also stretch others.", "The lines are at their harmonic, transverse frequencies. Stability away from Γ wasn't calculated. Intensities are areas, averaged over directions and for a mole of the formula as it's written. A relative one has the largest as 100, and is null where symmetry forbids the line. Brackets give the direction of the field that is absorbed. Only the main shares of the kinetic energy are given.", "The values leave out spin–orbit coupling.", "The remaining notes are on the crystal's structure and ground state.", "The gap in r²SCAN is typically 20 to 30% too narrow, by our tests."], "values": {"infrared_active_lines": 29, "strongest_line_cm-1": 448, "its_intensity_km_per_mol": 2108, "total_intensity_km_per_mol": 6935, "highest_polar_longitudinal_frequency_cm-1": 735, "lines": [{"frequency_cm-1": 76, "symmetry": "E (⊥ c)", "relative_intensity": 49, "raman_active": true, "kinetic_energy": "O 66%, Hf 31%", "motion": "stretches Hf–O"}, {"frequency_cm-1": 82, "symmetry": "E (⊥ c)", "relative_intensity": 7, "raman_active": true, "kinetic_energy": "Hf 65%, O 23%"}, {"frequency_cm-1": 95, "symmetry": "A2", "relative_intensity": null, "raman_active": false, "kinetic_energy": "Hf 72%, Zr 25%"}, {"frequency_cm-1": 95, "symmetry": "B2", "relative_intensity": null, "raman_active": true, "kinetic_energy": "Hf 77%, Zr 20%"}, {"frequency_cm-1": 98, "symmetry": "E (⊥ c)", "relative_intensity": 17, "raman_active": true, "kinetic_energy": "Hf 67%, O 18%, Zr 16%"}, {"frequency_cm-1": 125, "symmetry": "E (⊥ c)", "relative_intensity": 4, "raman_active": true, "kinetic_energy": "Zr 73%, Hf 22%"}, {"frequency_cm-1": 126, "symmetry": "B1", "relative_intensity": null, "raman_active": true, "kinetic_energy": "Hf 76%, Zr 22%"}, {"frequency_cm-1": 130, "symmetry": "A1 (∥ c)", "relative_intensity": 0, "raman_active": true, "kinetic_energy": "Hf 64%, Zr 33%"}, {"frequency_cm-1": 142, "symmetry": "E (⊥ c)", "relative_intensity": 0, "raman_active": true, "kinetic_energy": "Zr 77%, Hf 16%"}, {"frequency_cm-1": 159, "symmetry": "A1 (∥ c)", "relative_intensity": 0, "raman_active": true, "kinetic_energy": "Hf 55%, Zr 42%"}, {"frequency_cm-1": 170, "symmetry": "B2", "relative_intensity": null, "raman_active": true, "kinetic_energy": "Zr 77%, Hf 22%"}, {"frequency_cm-1": 174, "symmetry": "E (⊥ c)", "relative_intensity": 0, "raman_active": true, "kinetic_energy": "O 100%", "motion": "stretches Hf–O and Zr–O"}, {"frequency_cm-1": 176, "symmetry": "B1", "relative_intensity": null, "raman_active": true, "kinetic_energy": "Hf 58%, O 36%"}, {"frequency_cm-1": 193, "symmetry": "A2", "relative_intensity": null, "raman_active": false, "kinetic_energy": "O 53%, Zr 38%"}, {"frequency_cm-1": 230, "symmetry": "B1", "relative_intensity": null, "raman_active": true, "kinetic_energy": "Zr 40%, O 35%, Hf 25%"}, {"frequency_cm-1": 233, "symmetry": "E (⊥ c)", "relative_intensity": 0, "raman_active": true, "kinetic_energy": "Zr 51%, Hf 24%, O 24%"}, {"frequency_cm-1": 237, "symmetry": "A1 (∥ c)", "relative_intensity": 0, "raman_active": true, "kinetic_energy": "Zr 62%, O 24%"}, {"frequency_cm-1": 272, "symmetry": "E (⊥ c)", "relative_intensity": 0, "raman_active": true, "kinetic_energy": "O 79%"}, {"frequency_cm-1": 276, "symmetry": "B1", "relative_intensity": null, "raman_active": true, "kinetic_energy": "Zr 70%, Hf 16%", "motion": "stretches Zr–O"}, {"frequency_cm-1": 307, "symmetry": "A1 (∥ c)", "relative_intensity": 0, "raman_active": true, "kinetic_energy": "O 100%", "motion": "stretches Hf–O and Zr–O"}, {"frequency_cm-1": 323, "symmetry": "B2", "relative_intensity": null, "raman_active": true, "kinetic_energy": "O 100%"}, {"frequency_cm-1": 323, "symmetry": "E (⊥ c)", "relative_intensity": 0, "raman_active": true, "kinetic_energy": "O 100%"}, {"frequency_cm-1": 323, "symmetry": "A2", "relative_intensity": null, "raman_active": false, "kinetic_energy": "O 100%"}, {"frequency_cm-1": 324, "symmetry": "A1 (∥ c)", "relative_intensity": 76, "raman_active": true, "kinetic_energy": "O 81%", "motion": "stretches Zr–O"}, {"frequency_cm-1": 342, "symmetry": "B1", "relative_intensity": null, "raman_active": true, "kinetic_energy": "O 87%"}, {"frequency_cm-1": 342, "symmetry": "E (⊥ c)", "relative_intensity": 0, "raman_active": true, "kinetic_energy": "O 86%"}, {"frequency_cm-1": 344, "symmetry": "A1 (∥ c)", "relative_intensity": 8, "raman_active": true, "kinetic_energy": "O 82%", "motion": "stretches Hf–O"}, {"frequency_cm-1": 407, "symmetry": "A2", "relative_intensity": null, "raman_active": false, "kinetic_energy": "O 47%, Zr 35%, Hf 18%"}, {"frequency_cm-1": 409, "symmetry": "B1", "relative_intensity": null, "raman_active": true, "kinetic_energy": "O 46%, Zr 41%"}, {"frequency_cm-1": 444, "symmetry": "E (⊥ c)", "relative_intensity": 0, "raman_active": true, "kinetic_energy": "O 99%"}, {"frequency_cm-1": 448, "symmetry": "E (⊥ c)", "relative_intensity": 100, "raman_active": true, "kinetic_energy": "O 94%", "motion": "stretches Zr–O"}, {"frequency_cm-1": 454, "symmetry": "B1", "relative_intensity": null, "raman_active": true, "kinetic_energy": "O 99%", "motion": "stretches Zr–O and Hf–O"}, {"frequency_cm-1": 454, "symmetry": "A1 (∥ c)", "relative_intensity": 0, "raman_active": true, "kinetic_energy": "O 100%", "motion": "stretches Zr–O and Hf–O"}, {"frequency_cm-1": 458, "symmetry": "E (⊥ c)", "relative_intensity": 66, "raman_active": true, "kinetic_energy": "O 96%", "motion": "stretches Hf–O"}, {"frequency_cm-1": 524, "symmetry": "A1 (∥ c)", "relative_intensity": 0, "raman_active": true, "kinetic_energy": "O 91%"}, {"frequency_cm-1": 525, "symmetry": "E (⊥ c)", "relative_intensity": 0, "raman_active": true, "kinetic_energy": "O 91%"}, {"frequency_cm-1": 526, "symmetry": "B1", "relative_intensity": null, "raman_active": true, "kinetic_energy": "O 89%"}, {"frequency_cm-1": 552, "symmetry": "B2", "relative_intensity": null, "raman_active": true, "kinetic_energy": "O 100%", "motion": "stretches Zr–O and Hf–O"}, {"frequency_cm-1": 553, "symmetry": "A1 (∥ c)", "relative_intensity": 0, "raman_active": true, "kinetic_energy": "O 99%", "motion": "stretches Hf–O and Zr–O"}, {"frequency_cm-1": 575, "symmetry": "E (⊥ c)", "relative_intensity": 0, "raman_active": true, "kinetic_energy": "O 97%", "motion": "stretches Zr–O and Hf–O"}, {"frequency_cm-1": 576, "symmetry": "B2", "relative_intensity": null, "raman_active": true, "kinetic_energy": "O 97%", "motion": "stretches Hf–O and Zr–O"}, {"frequency_cm-1": 576, "symmetry": "A2", "relative_intensity": null, "raman_active": false, "kinetic_energy": "O 97%", "motion": "stretches Zr–O and Hf–O"}, {"frequency_cm-1": 595, "symmetry": "E (⊥ c)", "relative_intensity": 0, "raman_active": true, "kinetic_energy": "O 99%", "motion": "stretches Hf–O and Zr–O"}, {"frequency_cm-1": 600, "symmetry": "B1", "relative_intensity": null, "raman_active": true, "kinetic_energy": "O 93%", "motion": "stretches Hf–O and Zr–O"}, {"frequency_cm-1": 654, "symmetry": "B1", "relative_intensity": null, "raman_active": true, "kinetic_energy": "O 100%", "motion": "stretches Zr–O and Hf–O"}, {"frequency_cm-1": 661, "symmetry": "E (⊥ c)", "relative_intensity": 0, "raman_active": true, "kinetic_energy": "O 99%", "motion": "stretches Hf–O and Zr–O"}, {"frequency_cm-1": 686, "symmetry": "A1 (∥ c)", "relative_intensity": 0, "raman_active": true, "kinetic_energy": "O 99%", "motion": "stretches Hf–O and Zr–O"}, {"frequency_cm-1": 686, "symmetry": "E (⊥ c)", "relative_intensity": 0, "raman_active": true, "kinetic_energy": "O 99%", "motion": "stretches Zr–O and Hf–O"}, {"frequency_cm-1": 687, "symmetry": "B1", "relative_intensity": null, "raman_active": true, "kinetic_energy": "O 99%", "motion": "stretches Hf–O and Zr–O"}, {"frequency_cm-1": 724, "symmetry": "E (⊥ c)", "relative_intensity": 0, "raman_active": true, "kinetic_energy": "O 100%", "motion": "stretches Hf–O"}]}, "structure": {"cell": {"a": 7.178, "c": 10.43}, "sites": [["Hf", "8b", 0, 0.2498, 0], ["Zr", "8b", 0, 0.2502, 0.501], ["O", "4a", 0, 0, 0.1514], ["O", "4a", 0, 0, 0.4016], ["O", "4a", 0, 0, 0.6531], ["O", "4a", 0, 0, 0.9029], ["O", "16c", 0.2482, 0.2489, 0.8488]], "relaxed_in": "r²SCAN", "starting_structure": "a calculated one from the Alexandria database"}, "ground_state": {"method": "r²SCAN", "program": "dft", "energy_above_hull_meV_per_atom": 37, "magnetic_order": "none"}, "notes_on_the_results": {"notes": ["The Born charges, as means over directions and each element's atoms, are 5.31 for Hf, 5.39 for Zr and −2.68 for O. A line's dipole needn't follow from the mean Born charges, since their principal values run from −3.67 to −2.04 for O."]}, "run_times": {"this_property": ["r²SCAN DFPT Γ-point phonons, permittivity and Born charges with their ground state (24 atoms, 75 k-points, further k-points of its own for the field's response): 1.8 min on 16 vCPUs (AMD EPYC)."]}}